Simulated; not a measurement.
{"film": "amorphous InGaZnO₄ of low density (5.53 g/cm³)", "defect": "one added H", "method": "Plane-wave PAW DFT in VASP 6.6.1, with the potentials In_d, Ga_d_GW, Zn, O and H, at 450 eV, in a periodic amorphous cell of about 72 metal atoms, made self-consistent at the one k-point (¼, ¼, ¼). Each run begins with a rough one in PBEsol, which in a charged cell gives a BRMIX warning, as it starts from neutral atoms. Every run is a single point at a structure that r²SCAN relaxed in our DFT code, in a cell that a learned potential had quenched. A defect's structure is a minimum from a search about one site. It needn't be the lowest there, nor its charge the stable one. The cell has one defect for about 100 O, and a uniform background cancels any charge. Its O are matched to the perfect film's by the least movement, which also names any vacant site, and a distance from the defect is from the nearest of that site and its H. r²SCAN and LAK are meta-GGAs, and HSE06 is a screened hybrid. A shift is a core electron's binding energy, as XPS sees it, less its element's mean in the perfect cell. An initial-state shift has no hole, and is that of the depth of r²SCAN's 1s level, for the metals too. A shift with the hole comes from the cost in total energy of taking an electron from one atom's O 1s, In 3d, Ga 2p or Zn 2p shell and out of the cell, while the valence electrons relax, without spin, and the atoms and the other core electrons are held. That cost less the 1s level's depth is set against its mean over eight O, or two atoms of that metal, drawn at random from the perfect cell, and the difference is added to the initial-state shift. A defect's cell is aligned with the perfect one on the levels of the half of the atoms that lie furthest from the defect. The atoms described are any hydroxyl's O, the nearest metal to any H on metal and, where electrons are trapped, the nearby metal or pair of metals whose spheres gain most s electrons in r²SCAN. Beside an H, those must also match the metals that hold the electrons in our DFT code. If that leaves no O or no metal, the most changed one is added, which is that within 4 Å whose 1s level the defect moves most, up or down. In, Ga and Zn count as bonded to O within 2.65, 2.35 and 2.5 Å, and to H within 2.45, 2.2 and 2.25, and H to O within 1.3.", "film's_making": "The film is modelled by 8 cubic, periodic and stoichiometric cells of 168 atoms, with no surface and no hydrogen of their own. A learned potential cooled each from a melt, at 10 K/ps from 1,900 to 700 K, in a swollen box that it then released, which left it less dense, with wider voids. r²SCAN relaxed the cells to zero pressure, though a cube keeps a shear stress of about 1 GPa, and aged them: it put a vacancy (neutral, and +2) or a proton at each O, or a hydride beside each metal atom, relaxed, undid that and relaxed again, and kept any form that was over 0.04 eV lower with no O–O or metal–metal bond. A wider search can still find lower ones. A sputtered or ALD film isn't made so, and its structure may differ.", "known_errors": "An initial-state shift can have the wrong sign beside a defect: in our first 450 or so defects, r²SCAN's hole added 0.4 to 1.0 eV at a hydroxyl, and took 0.3 to 1.0 eV from a metal with trapped electrons, 0.2 ± 0.1 from a hydride's metal and 0.1 ± 0.2 from an O beside a vacancy. Beside a charged defect that was alone, with no free carriers, the shifts would be roughly 0.2 eV higher for each positive charge and lower for each negative one, which can be 100% of them, and that isn't added. The few drawn atoms leave the zero of the shifts with a hole unsure by about 0.04 eV, or 8% of a shift of 0.5 eV. In five defects' cells, a cutoff of 600 eV or four k-points moved r²SCAN's shifts by at most 0.01 eV, or 2% of their mean size. Between gases, such shifts were within about 5% of those of PySCF with all electrons, though each metal had only two or three gases. No larger cell was tried, and no second code has repeated a film.", "lab_check": "Against hydroxyls' measured O 1s shifts in eight crystalline hydroxides and oxyhydroxides, r²SCAN's were 14% (0.16 eV) off on average, mostly too small, which passes our bar of 25%. LAK's and HSE06's were 12% off. In amorphous InGaZnO₄, ZnGa₂O₄ and ZnAl₂O₄, seven separations of O 1s from a metal's line, less the same in that metal's own oxide, were 92% (0.23 eV) off in r²SCAN, which misses that bar, though the sources themselves scatter by 0.1 to 0.3 eV. The shifts of metal–metal bonds in GaSe and InSe had the right sign and were 33% too small, but are too few for a test. No shift at a vacancy or a hydride was checked.", "series": "XPS shifts: added H atoms in amorphous InGaZnO₄ of low density (5.53 g/cm³)", "cell": {"name": "cell 5, site 152", "atoms_with_no_defect": "In24 Ga24 Zn24 O96", "side_Å": 13.09, "film's_density_g/cm³": 5.53}, "charge": "−1", "hydrogen_is": "a hydroxyl", "atoms_within_4_Å_of_the_defect_or_described_below,_by_their_numbers_in_this_cell,_xyz_in_Å": "H 168: 0.00 0.00 0.00; O 152: -0.45 -0.67 -0.57; O 142: 0.58 1.15 1.04; Zn 56: 0.46 -0.23 -2.30; Ga 32: -0.97 0.76 2.11; Ga 37: -0.55 -2.26 0.78; O 106: 1.36 -1.96 1.04; Ga 26: 0.54 2.55 -0.13; O 122: -1.01 -1.07 2.16; O 115: 0.43 1.77 -1.88; In 0: -2.68 -0.33 -0.51; In 7: 2.58 0.07 1.17; O 87: -2.41 1.18 1.04; O 107: 2.25 -0.93 -2.18; O 163: -2.28 -2.41 -0.17; Zn 60: 2.68 -2.02 -0.59; O 90: -2.71 1.08 -2.03; O 111: -1.07 3.47 -0.30; O 159: -0.78 -1.12 -3.51", "about_this_form": ["A wider search in r²SCAN has since found a lower form at this site and charge.", "Its H is bonded as at charge +1, and metals nearby trap the two further electrons. Except in Ga-rich films with no In, such forms nearly always lie over their site's form at +1 in HSE06, even with the Fermi level at the conduction edge.", "The film doesn't go back once this defect is undone, so its changes include a lasting rearrangement."], "atoms": [{"line": "O 1s of atom 152", "is": "a hydroxyl's O", "neighbours_(and_how_many_O_each_metal_has)": "Zn at 2.01 Å (4 O), Ga at 2.09 Å (5 O), In at 2.25 Å (6 O); H at 0.990 Å", "from_the_defect_Å": 0.99, "in_the_perfect_film": "Zn at 2.07 Å (4 O), In at 2.09 Å (5 O), In at 2.15 Å (5 O), Zn at 2.17 Å (5 O)", "moved_from_there_Å": 3.81, "initial-state_shift_in_r²SCAN_eV": 0.56, "of_which_the_change_from_the_perfect_film_eV": 0.73, "shift_with_the_hole_eV": {"r²SCAN": 0.99, "LAK": 1.09, "HSE06": 0.98}}, {"line": "In 3d of atom 7", "is": "a metal with a share of the trapped electrons", "neighbours": "O at 2.07, 2.28, 2.29 and 2.37 Å; nearest metal Zn at 2.73 Å", "from_the_defect_Å": 2.83, "in_the_perfect_film": "O at 2.03, 2.09, 2.15, 2.15 and 2.27 Å; nearest metal Zn at 2.99 Å", "moved_from_there_Å": 0.53, "s_electrons_gained_in_r²SCAN": 0.15, "initial-state_shift_in_r²SCAN_eV": 0.34, "of_which_the_change_from_the_perfect_film_eV": 0.33, "shift_with_the_hole_eV": {"r²SCAN": -0.46, "LAK": -0.44, "HSE06": -0.51}}], "other_atoms_within_4_Å": {"columns": "the atom (and its neighbours), its distance from the defect in Å, its initial-state shift in r²SCAN, and the change in that from the perfect film, in eV", "rows": ["O 142 (InGa2) 1.66 0.50 -0.03", "Zn 56 (4 O) 2.36 0.09 -0.28", "Ga 32 (4 O) 2.44 0.00 0.04", "Ga 37 (5 O, was 4 O) 2.46 0.06 0.07", "O 106 (In2GaZn) 2.60 -0.08 -0.48", "Ga 26 (4 O) 2.61 0.49 -0.04", "O 122 (Ga2Zn) 2.62 -0.30 -0.19", "O 115 (In2GaZn) 2.62 0.77 -0.09", "In 0 (6 O, was 5 O) 2.75 -0.18 -0.13", "O 87 (In2Ga, was In3Ga) 2.88 -0.13 -0.23", "O 107 (GaZn2) 3.27 -0.01 0.34", "O 163 (InGaZn2, was InGaZn) 3.32 -0.22 -0.39", "Zn 60 (4 O, was 5 O) 3.41 0.22 0.49", "O 90 (In4) 3.56 0.19 -0.03", "O 111 (In2GaZn) 3.64 0.54 -0.16", "O 159 (InGaZn) 3.77 0.07 -0.06"]}, "initial-state_shifts_in_r²SCAN_of_the_cell's_95_O_other_than_a_hydroxyl's": {"mean_change_from_the_perfect_film_of_the_10_within_4_Å_eV": -0.13, "greatest_eV": {"here": 0.8, "at_the_same_sites_in_the_perfect_film": 0.98}, "number_over_+0.8_eV": {"here": 0, "at_the_same_sites_in_the_perfect_film": 4}}, "rough_addition_to_the_shifts_beside_the_defect_if_it_were_alone,_with_no_background_or_free_carriers,_as_a_point_charge_in_the_film's_calculated_static_permittivity_eV": -0.24, "mean_seconds_for_one_hole_on_16_vCPUs,_with_the_last_two_starting_from_r²SCAN's_orbitals": {"the start in PBEsol": 248, "r²SCAN": 462, "LAK": 616, "HSE06": 2719}, "run_times": ["r²SCAN ground state, with core levels and field gradients, in VASP, 2 runs (168 to 169 atoms): 653 to 712 s each on 16 vCPUs (AMD EPYC, Intel Xeon).", "single points with a core hole in r²SCAN, then LAK, then HSE06, in VASP, 2 runs (169 atoms): 3,548 to 4,546 s each on 16 vCPUs (AMD EPYC).", "LAK ground state, with core levels and field gradients, in VASP (169 atoms): 1,083 s on 16 vCPUs (AMD EPYC).", "HSE06 ground state, with core levels and field gradients, in VASP (169 atoms): 3,403 s on 16 vCPUs (Intel Xeon)."]}